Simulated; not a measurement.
{"formula": "C11H15N3O6", "space_group": "P-1", "property": "relaxed structure and formation energy", "method": {"name": "r²SCAN+rVV10", "program": "dft", "known_error": "On molecular and organic crystals with hydrogen in our tests, none with a Hubbard U, it put 14 formation energies 0.1 eV per atom below their measured enthalpies, and made volumes 5% too small, on average. Its competing phases and elements may have used any of our builds. Put on one zero, their energies agreed within 0.13 meV per atom in nine of ten, but about one magnetic run in fifty ended in another state."}, "notes": ["The hull is built from a list of measured and predicted phases of these elements, in the same method. Most of those were relaxed by a learned potential and then loosely by DFT, which in a few left the potential's cell as it was.", "The formation energy leaves out zero-point energy, which matters with so much hydrogen.", "The cohesive energy is relative to free atoms, and not to free molecules.", "An organic compound can lie far above the hull and still keep, since its bonds change only over high barriers.", "The groups are judged by their atoms' distances, and leave out bonds to metals.", "A label such as C1 counts that element's sites, in the structure's order.", "The formation energy is relative to graphite, H₂ molecules, O₂ molecules and N₂ molecules.", "Our list of phases has no other structure of this formula, so none was compared."], "caution": "Some of these results are doubtful; see the notes after them.", "structure": {"cell": {"a": 6.86, "b": 8.056, "c": 11.199, "alpha": 90.05, "beta": 85.92, "gamma": 80.09}, "sites": [["C", "2i", 0.0704, 0.29, 0.4232], ["C", "2i", 0.0789, 0.8077, 0.3911], ["C", "2i", 0.0772, 0.7792, 0.5134], ["C", "2i", 0.0709, 0.2402, 0.6705], ["C", "2i", 0.1782, 0.5974, 0.069], ["C", "2i", 0.2221, 0.3322, 0.4853], ["C", "2i", 0.2213, 0.3102, 0.6092], ["C", "2i", 0.3314, 0.6806, 0.0871], ["C", "2i", 0.3556, 0.3939, 0.8064], ["C", "2i", 0.3837, 0.3658, 0.6712], ["C", "2i", 0.3893, 0.4273, 0.1634], ["H", "2i", 0.0646, 0.31, 0.328], ["H", "2i", 0.0452, 0.641, 0.0241], ["H", "2i", 0.0707, 0.2197, 0.7658], ["H", "2i", 0.1082, 0.9539, 0.8773], ["H", "2i", 0.1432, 0.2396, 0.1233], ["H", "2i", 0.1977, 0.8609, 0.3456], ["H", "2i", 0.1921, 0.0444, 0.9808], ["H", "2i", 0.2384, 0.0708, 0.1804], ["H", "2i", 0.2339, 0.4999, 0.8251], ["H", "2i", 0.3389, 0.388, 0.4397], ["H", "2i", 0.3134, 0.2839, 0.8511], ["H", "2i", 0.3592, 0.8035, 0.0612], ["H", "2i", 0.4296, 0.9973, 0.7968], ["H", "2i", 0.4661, 0.319, 0.2078], ["H", "2i", 0.4807, 0.0268, 0.3344], ["O", "2i", 0.1332, 0.118, 0.1287], ["O", "2i", 0.2204, 0.0062, 0.897], ["O", "2i", 0.2631, 0.7577, 0.6776], ["O", "2i", 0.3434, 0.9158, 0.5327], ["O", "2i", 0.4521, 0.9918, 0.2556], ["O", "2i", 0.4689, 0.6037, 0.3848], ["N", "2i", 0.2156, 0.4387, 0.1172], ["N", "2i", 0.2391, 0.8203, 0.5786], ["N", "2i", 0.4657, 0.5701, 0.1464]], "relaxed_in": "r²SCAN+rVV10", "before_relaxation": {"source": "a measured one from the Crystallography Open Database", "space_group": "P-1", "cell": {"a": 7.041, "b": 8.46, "c": 11.445, "alpha": 89.44, "beta": 86.9, "gamma": 82.07}, "sites": [["C", "2i", 0.0692, 0.2951, 0.4276], ["C", "2i", 0.0712, 0.8032, 0.3933], ["C", "2i", 0.072, 0.7745, 0.5114], ["C", "2i", 0.0771, 0.2429, 0.6677], ["C", "2i", 0.1868, 0.5896, 0.0736], ["C", "2i", 0.2183, 0.3363, 0.4885], ["C", "2i", 0.2227, 0.312, 0.6089], ["C", "2i", 0.3289, 0.6744, 0.0955], ["C", "2i", 0.3619, 0.3889, 0.8016], ["C", "2i", 0.3856, 0.3641, 0.6704], ["C", "2i", 0.3947, 0.4327, 0.1595], ["H", "2i", 0.0638, 0.3137, 0.3475], ["H", "2i", 0.0761, 0.6294, 0.0362], ["H", "2i", 0.079, 0.2274, 0.7482], ["H", "2i", 0.1248, 0.9435, 0.8864], ["H", "2i", 0.1543, 0.2299, 0.1204], ["H", "2i", 0.1675, 0.8522, 0.355], ["H", "2i", 0.1948, 0.0377, 0.9793], ["H", "2i", 0.2425, 0.0856, 0.1676], ["H", "2i", 0.2583, 0.4749, 0.8189], ["H", "2i", 0.3171, 0.3807, 0.4489], ["H", "2i", 0.327, 0.2926, 0.8387], ["H", "2i", 0.3346, 0.781, 0.0768], ["H", "2i", 0.4338, 0.991, 0.7985], ["H", "2i", 0.4588, 0.3423, 0.1943], ["H", "2i", 0.4667, 0.0315, 0.3314], ["O", "2i", 0.1349, 0.1245, 0.1235], ["O", "2i", 0.2217, 0.0003, 0.897], ["O", "2i", 0.2617, 0.752, 0.6706], ["O", "2i", 0.3308, 0.9122, 0.5326], ["O", "2i", 0.4506, 0.999, 0.2511], ["O", "2i", 0.4703, 0.6093, 0.3836], ["N", "2i", 0.2276, 0.4374, 0.114], ["N", "2i", 0.2329, 0.8163, 0.5761], ["N", "2i", 0.4632, 0.5727, 0.1505]]}}, "values": {"formation_energy_eV_per_atom": -0.342, "energy_above_hull_meV_per_atom": 281, "cohesive_energy_eV_per_atom": 4.67, "band_gap_eV": 1.78, "gap_is_direct": false, "least_direct_gap_eV": 1.79, "density_g_per_cm3": 1.56, "volume_Å3_per_atom": 8.69, "magnetic_order": "none", "covalent_groups_of_non_metals_per_formula_unit": {"C11H9N3O3": 1, "H2O": 3}, "dimensions_of_bonding": 0, "is_polar": false, "nearest_neighbours_Å": {"H–O": 0.97, "C–H": 1.08, "C–O": 1.21, "O–N": 1.23, "C–N": 1.32, "C–C": 1.37}, "neighbours": {"C1, C2, C4 and C6": "1 H at 1.08 Å and 2 C at 1.38 to 1.40 Å (C–C–C 118 to 120°)", "C3": "2 C at 1.39 Å and 1 N at 1.46 Å", "C5 and C8": "1 H at 1.08 Å, 1 C at 1.37 Å and 1 N at 1.37 to 1.38 Å (C–C–N 106 to 110°)", "C7": "3 C (2 at 1.40 and 1 at 1.48 Å)", "C9": "2 H at 1.09 and 1.10 Å (108° apart), 1 N at 1.44 Å and 1 C at 1.52 Å (N–C–C 111°)", "C10": "1 O at 1.21 Å and 2 C at 1.48 and 1.52 Å", "C11": "1 H at 1.08 Å and 2 N at 1.32 and 1.35 Å (N–C–N 111°)", "H1, H2, H3, H6, H9, H10, H11, H12 and H14": "1 C at 1.08 to 1.10 Å", "H4, H7 and H8": "1 O at 0.98 Å, facing 1 O at 1.75 to 1.85 Å (O–H···O 167 to 178°)", "H5": "1 O at 1.00 Å, facing 1 N at 1.76 Å (O–H···N 168°)", "H13": "1 O at 0.98 Å, facing 1 O at 1.75 Å (O–H···O 172°)", "H15": "1 O at 0.97 Å, facing 1 O at 2.08 Å (O–H···O 156°)", "O1, O2 and O5": "2 H at 0.97 to 1.00 Å (104 to 106° apart)", "O3 and O4": "1 N at 1.23 Å", "O6": "1 C at 1.21 Å", "N1": "2 C at 1.32 and 1.38 Å (106° apart)", "N2": "2 O at 1.23 Å (123° apart) and 1 C at 1.46 Å", "N3": "3 C (1 at 1.35, 1 at 1.37 and 1 at 1.44 Å)"}, "lowest_mixture_of_other_formulas": [{"formula": "(NH4)2CO3·H2O", "space_group": "Pnma", "share_of_atoms": 0.729, "formation_energy_eV_per_atom": -0.855, "structure_is_from": "OQMD"}, {"formula": "C", "share_of_atoms": 0.271}], "energy_above_that_mixture_meV_per_atom": 281}, "measured": ["Measured at an unlisted temperature: a = 7.041 Å, b = 8.460 Å, c = 11.445 Å, α = 89.44°, β = 86.90° and γ = 82.07° (Carletta et al., Acta crystallographica Section B, Structural science, crystal engineering and materials, 2015; COD 2311680). The relaxed volume is 9.8% smaller. In the measured cell, the relaxed fractional coordinates put every atom but H within 0.12 Å of its measured place, and every H within 0.33 Å. A measured place of H is often rough, above all where it was found with X-rays, which hardly see H and put it too near the atom that it is bonded to."], "notes_on_the_results": {"notes": ["DFT reaches this structure both by itself and after a learned potential has taken the relaxation's first steps. No distortion of lower symmetry was looked for, except any that an order of spins or orbitals brings, so the crystal may be unstable against one.", "Its volume ends 10% smaller than in the measured structure from which it began. The calculation leaves out thermal and zero-point expansion.", "The strongest bonds, judged by their lengths, form separate C₁₁H₉O₃N₃ and H₂O groups, and the shortest contact between those is H–O at 1.75 Å. That joins two of one kind of part, and not parts of different kinds. Between atoms other than H it is O–O at 2.73 Å.", "No moments survive from a start with parallel spins.", "The band gap is indirect, from Γ to a point near k = (−0.07, 0.31, 0.43). The least direct gap lies at the zone-boundary point k = (0, 0.5, 0). Here k is in the reciprocal axes of the conventional cell.", "In our tests on crystals of molecules, so narrow a gap in r²SCAN+rVV10 was typically 25 to 40% narrower than HSE06's, which may itself be too narrow."]}, "run_times": {"relaxation_and_ground_state": ["The learned potential PET-MAD, first guess at the structure, which DFT may not use (70 atoms): 2.1 min on 4 vCPUs (AMD EPYC).", "r²SCAN+rVV10 single point, 2 runs (70 atoms, 18 k-points, spin-polarised): 12 to 23 s each on 16 vCPUs.", "r²SCAN+rVV10 relaxation, 5 runs (70 atoms): from 6 s (18 k-points, 2 steps) to 35 s (72 k-points, 2 steps) on 16 vCPUs, summing to 89 s.", "r²SCAN+rVV10 single point with band energies, 2 runs (70 atoms, 18 k-points): 13 s (bands at 52 k-points) and 65 s (bands at 95 k-points) on 16 vCPUs.", "Together these used 62 vCPU-minutes."]}}